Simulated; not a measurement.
{"formula": "NiAu3Bi8", "space_group": "R-3", "property": "relaxed structure and formation energy", "method": {"name": "r²SCAN+rVV10", "program": "dft"}, "notes": ["A learned potential took the relaxation's first steps, and DFT finished it. No distortion of lower symmetry was looked for, except any that an order of spins or orbitals brings, so the crystal may be unstable against one.", "The hull is built from a list of measured and predicted phases of these elements, in the same method. Most of those were relaxed by a learned potential and then loosely by DFT, which in a few left the potential's cell as it was.", "In our tests the cohesive energies of 22 transition metals missed by 0.4 eV per atom on average, and a compound carries its elements' errors in proportion.", "Without spin–orbit coupling, which lowers free atoms of Tl, Pb, Bi and Po, the cohesive energy is too high.", "The states at the Fermi level are averaged over about 0.1 eV.", "A label such as Bi1 counts that element's sites, in the structure's order.", "The formation energy is relative to ferromagnetic fcc Ni, fcc Au and rhombohedral Bi.", "Our list of phases has no other structure of this formula, so none was compared."], "structure": {"cell": {"a": 9.624, "c": 11.881}, "sites": [["Ni", "3a", 0, 0, 0], ["Au", "9e", 0.5, 0, 0], ["Bi", "6c", 0, 0, 0.3726], ["Bi", "18f", 0.0047, 0.2382, 0.1181]], "relaxed_in": "r²SCAN+rVV10", "before_relaxation": {"source": "a calculated one, made by putting other elements into a structure from the Materials Project or the Crystallography Open Database and relaxing it with the learned potential PET-OMat", "space_group": "R-3", "cell": {"a": 9.757, "c": 12.013}, "sites": [["Ni", "3a", 0, 0, 0], ["Au", "9e", 0.5, 0, 0], ["Bi", "6c", 0, 0, 0.3725], ["Bi", "18f", 0.004, 0.2371, 0.1181]]}}, "values": {"formation_energy_eV_per_atom": 0.006, "energy_above_hull_meV_per_atom": 9, "cohesive_energy_eV_per_atom": 3.05, "band_gap_eV": 0.0, "states_at_fermi_level_per_eV_per_atom": 0.53, "unenhanced_sommerfeld_coefficient_mJ_per_K2_per_mol_of_atoms": 1.24, "density_g_per_cm3": 12.14, "volume_Å3_per_atom": 26.47, "magnetic_order": "none", "formation_energy_with_spin_orbit_eV_per_atom": 0.032, "band_gap_with_spin_orbit_eV": 0.0, "states_at_fermi_level_with_spin_orbit_per_eV_per_atom": 0.52, "dimensions_of_bonding": 3, "is_polar": false, "nearest_neighbours_Å": {"Ni–Bi": 2.67, "Au–Bi": 2.82}, "neighbours": {"Ni": "6 Bi at 2.67 Å [octahedron, angles 85 to 95°]", "Au": "6 Bi (2 at 2.82, 2 at 2.89 and 2 at 2.90 Å) [octahedron, angles 83 to 97°]", "Bi1": "3 Au at 2.82 Å and 1 Bi at 3.03 Å", "Bi2": "1 Ni at 2.67 Å, 2 Au at 2.89 and 2.90 Å and 1 Bi at 3.09 Å"}, "lowest_mixture_of_other_formulas": [{"formula": "AuBi2", "space_group": "Pa-3", "share_of_atoms": 0.75, "formation_energy_eV_per_atom": -0.003, "structure_is_by_analogy": true}, {"formula": "NiBi2", "space_group": "Pnnm", "share_of_atoms": 0.25, "formation_energy_eV_per_atom": -0.003, "structure_is_by_analogy": true}], "energy_above_that_mixture_meV_per_atom": 9}, "notes_on_the_results": {"notes": ["The values with spin–orbit coupling rest on a further run, with no atom moved. All the others leave it out. In our tests on four compounds of Pb, formation energies lay 0.12 eV per atom below measured enthalpies on average without the coupling, and 0.03 below with it. The coupling's change in the states at the Fermi level is only rough, above all near a band's edge, since its tetrahedra aren't corrected for the bands' curvature.", "No lower state came from starting with parallel spins."], "on_the_method": {"known_error": "On compounds with a large volume per atom in our tests, it missed measured formation enthalpies by 0.06 eV per atom and volumes by 1.7% on average. Its competing phases and elements may have used any of our builds. Put on one zero, their energies agreed within 0.13 meV per atom in nine of ten, but about one magnetic run in fifty ended in another state."}}, "run_times": {"relaxation_and_ground_state": ["r²SCAN+rVV10 single point, 2 runs (12 atoms): 14 s (32 k-points, spin-polarised) and 14 s (108 k-points, light settings) on 4 vCPUs (AMD EPYC).", "r²SCAN+rVV10 single point, 3 runs (12 atoms): from 9 s to 11 s (both of those: 108 k-points, spin-polarised, light settings) on 16 vCPUs (AMD EPYC), summing to 31 s.", "r²SCAN+rVV10 relaxation (12 atoms, 128 k-points, 5 steps): 15 s on 16 vCPUs (AMD EPYC).", "r²SCAN+rVV10 single point with band energies (12 atoms, 128 k-points, bands at 136 k-points): 23 s on 16 vCPUs (AMD EPYC).", "r²SCAN+rVV10 single point with density of states (12 atoms, 54 k-points, 432-point k-mesh for the density of states): 12 s on 16 vCPUs (AMD EPYC).", "r²SCAN+rVV10+SOC single point with density of states (12 atoms, 54 k-points, 432-point k-mesh for the density of states): 42 s on 16 vCPUs (AMD EPYC).", "Together these used 35 vCPU-minutes."]}}